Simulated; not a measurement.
{"formula": "Ta2Ru5CuB2", "space_group": "P4/mbm", "property": "electric field gradients and quadrupole couplings", "method": {"name": "r²SCAN", "program": "dft", "known_error": "In our tests on 74 crystals, 83 quadrupole couplings of various elements lay typically 10% from the measured ones, and within 25% four times in five, though small ones can be far off."}, "notes": ["The gradients are for atoms at rest. Vzz is the tensor's principal value of largest size. A coupling is the size of eQVzz/h, for the isotope's tabulated quadrupole moment Q (Stone, IAEA, INDC(NDS)-0833, 2021). A site's number counts its element's sites in the structure's order.", "Spin–orbit coupling is left out, which can move the gradients at and beside Ta. In our tests it moved some heavy elements' by next to nothing, and Bi's in Bi₂Se₃ by over half."], "caution": "Some of these results are doubtful; see the notes after them.", "structure": {"cell": {"a": 9.155, "c": 3.004}, "sites": [["Ta", "4g", 0.1771, 0.6771, 0], ["Ru", "2c", 0, 0.5, 0.5], ["Ru", "8j", 0.0732, 0.2132, 0.5], ["Cu", "2a", 0, 0, 0], ["B", "4g", 0.374, 0.874, 0]], "relaxed_in": "r²SCAN", "starting_structure": "a calculated one from the Alexandria database"}, "values": {"sites": {"Ta": {"Vzz_1e21_V_per_m2": 10.5, "asymmetry": 0.33, "isotope": "181Ta", "quadrupole_coupling_size_MHz": 806, "highest_NQR_line_MHz": 171}, "Ru1": {"Vzz_1e21_V_per_m2": 5.16, "asymmetry": 0.91, "isotope": "101Ru", "quadrupole_coupling_size_MHz": 57.4, "highest_NQR_line_MHz": 15.4}, "Ru2": {"Vzz_1e21_V_per_m2": -1.34, "asymmetry": 0.18, "isotope": "101Ru", "quadrupole_coupling_size_MHz": 14.9, "highest_NQR_line_MHz": 4.46}, "Cu": {"Vzz_1e21_V_per_m2": 0.4, "asymmetry": 0.0, "Vzz_axis": "along c", "isotope": "63Cu", "quadrupole_coupling_size_MHz": 2.14, "highest_NQR_line_MHz": 1.07}, "B": {"Vzz_1e21_V_per_m2": 0.3, "asymmetry": 0.6, "isotope": "11B", "quadrupole_coupling_size_MHz": 0.295, "highest_NQR_line_MHz": 0.156}}}, "ground_state": {"method": "r²SCAN", "program": "dft", "energy_above_hull_meV_per_atom": 27, "magnetic_order": "none"}, "notes_on_the_results": {"notes": ["At Cu, a coarser mesh of k-points changes the gradient by 10%.", "By Löwdin's projections, Cu's d orbitals hold 9.60 electrons, and dxy + dx²−y² − (dxz + dyz)/2 − dz² is +0.01, with z along the axis of Vzz. These counts move charge from anions to cations, so they compare only between sites with like neighbours, and to about 0.03 electron. A positive imbalance makes Vzz more positive, but uneven p orbitals, which aren't counted, often outweigh it.", "At Ta, Ru1, Ru2 and B, a coarser mesh of k-points may change the gradient by up to a quarter, or by 0.04 × 10²¹ V/m² where it is small.", "Where the asymmetry is near 1, Vzz's sign and axis say little."]}, "run_times": {"this_property": ["r²SCAN single point with electric field gradients, 2 runs (20 atoms): 12 s (700 k-points) and 17 s (352 k-points) on 16 vCPUs.", "r²SCAN single point (20 atoms, 352 k-points): 11 s on 16 vCPUs (AMD EPYC).", "Together these used 11 vCPU-minutes."]}}